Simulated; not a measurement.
{"formula": "FeHP2O7", "space_group": "P2_1/c", "property": "effective masses", "method": {"name": "r²SCAN+U without spin–orbit coupling or phonons, as the bare bands' conductivity masses, averaged over each edge's carriers at 300 K", "program": "The DFT code and BoltzTraP2 26.3.1"}, "notes": ["A carrier's mass is the harmonic mean over directions.", "The distance to the next band is the least at one k-point, among the states within 0.1 eV of the edge.", "The moments are held in their order, which a real crystal may have lost at 300 K. Another order, even of nearly the same energy, can halve or double a heavy mass.", "Values are capped at 50 mₑ. A heavier mass is only rough, and the interpolation's noise can make it far too light.", "These masses can depend strongly on the U, and with the same U two codes differed by a quarter in one of our tests. Real carriers in such a crystal may hop as small polarons, which are left out.", "Coordinates of k are in the reciprocal axes of the conventional cell.", "The remaining notes are on the crystal's structure and ground state.", "In our tests on oxides, the gap in r²SCAN with a U missed measured ones by 0.5 eV on average, and was about as often too wide as too narrow.", "r²SCAN+U can choose the wrong magnetic order, or give one to a crystal that really has none."], "caution": "Some of these results are doubtful; see the notes after them.", "structure": {"cell": {"a": 4.884, "b": 12.829, "c": 8.774, "beta": 114.86}, "sites": [["Fe", "4e", 0.09, 0.1248, 0.4934], ["H", "4e", 0.4391, 0.1744, 0.0996], ["P", "4e", 0.2202, 0.6718, 0.7495], ["P", "4e", 0.4045, 0.0415, 0.2482], ["O", "4e", 0.0279, 0.1469, 0.6974], ["O", "4e", 0.1395, 0.7471, 0.1131], ["O", "4e", 0.1807, 0.0927, 0.2998], ["O", "4e", 0.2861, 0.5226, 0.1029], ["O", "4e", 0.2849, 0.5687, 0.6663], ["O", "4e", 0.4355, 0.0968, 0.1007], ["O", "4e", 0.4813, 0.1992, 0.6023]], "relaxed_in": "r²SCAN+U (U = 2.5 eV on Fe)", "starting_structure": "a calculated one from the Materials Project"}, "values": {"electron_mass_mₑ": "over 50", "electron_masses_by_direction_mₑ": {"at 5° from a": "over 50", "along b": "over 50", "at 5° from the normal to the ab plane": "over 50"}, "electron_density_of_states_mass_mₑ": 20, "effective_density_of_conduction_states_at_300_K_per_cm3": 2.3e+21, "conduction_bottom_at": "zone-boundary point k = (0.5, 0, 0)", "distance_to_the_next_conduction_band_of_its_spin_eV": 0.0, "hole_mass_mₑ": 5.5, "hole_masses_by_direction_mₑ": {"at 3° from a": 4.3, "at 3° from the normal to the ab plane": 5.7, "along b": 7.4}, "hole_density_of_states_mass_mₑ": 4.5, "effective_density_of_valence_states_at_300_K_per_cm3": 2.4e+20, "valence_top_at": "Γ", "distance_to_the_next_valence_band_of_its_spin_eV": 0.0}, "ground_state": {"method": "r²SCAN+U", "program": "dft", "energy_above_hull_meV_per_atom": 0, "magnetic_order": "antiferromagnetic"}, "notes_on_the_results": {"notes": ["Electrons, whose edge lies at the zone-boundary point k = (0.5, 0, 0): 53 mₑ at 5° from a, 63 along b and 290 at 5° from the normal to the ab plane, with a harmonic mean of 79. Their density-of-states mass, with all bands and valleys, is 20.1 mₑ. At the edge's own wavevector, the next band of its spin lies 0.04 eV higher. Among the states within 0.1 eV of the edge, that vertical distance falls to zero.", "A check of the slopes at some points suggests that the interpolation makes the electrons about 10% too heavy."], "on_the_method": {"known_error": "We have no test on magnets or on bands as narrow as its electrons' and holes', whose masses depend strongly on the functional and the U, and whose real carriers often hop as small polarons."}}, "run_times": {"this_property": ["r²SCAN+U single point with band energies, 5 runs (44 atoms, 105 k-points, spin-polarised): from 83 s (bands at 28 k-points) to 7.3 min (bands at 320 k-points) on 16 vCPUs (AMD EPYC), summing to 22 min.", "BoltzTraP2, band interpolation and Boltzmann transport (44 atoms, 28 bands, 215 irreducible k-points): 11 s on 4 vCPUs (Intel Xeon).", "Together these used 5.9 vCPU-hours."]}}